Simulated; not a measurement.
{"formula": "Y3Al2Ge4", "space_group": "P-1", "property": "relaxed structure and formation energy", "method": {"name": "r²SCAN", "program": "dft", "known_error": "On alloys and other crystals with few anions or none in our tests, it missed measured formation enthalpies by 0.05 eV per atom and volumes by 1.5% on average. Its competing phases and elements may have used any of our builds. Put on one zero, their energies agreed within 0.13 meV per atom in nine of ten, but about one magnetic run in fifty ended in another state."}, "notes": ["DFT took every step of the relaxation. No distortion of lower symmetry was looked for, except any that an order of spins or orbitals brings, so the crystal may be unstable against one.", "The hull is built from a list of measured and predicted phases of these elements, in the same method. Most of those were relaxed by a learned potential and then loosely by DFT, which in a few left the potential's cell as it was.", "In our tests the cohesive energies of 22 transition metals missed by 0.4 eV per atom on average, and a compound carries its elements' errors in proportion.", "The states at the Fermi level are averaged over about 0.1 eV.", "A label such as Y1 counts that element's sites, in the structure's order.", "The formation energy is relative to hcp Y (ferromagnetic in r²SCAN, unlike the real metal; the moments lower that metal by about 40 meV per Y atom), fcc Al and diamond Ge."], "caution": "Some of these results are doubtful; see the notes after them.", "values": {"formation_energy_eV_per_atom": -0.634, "energy_above_hull_meV_per_atom": 97, "cohesive_energy_eV_per_atom": 4.53, "band_gap_eV": 0.0, "states_at_fermi_level_per_eV_per_atom": 0.39, "unenhanced_sommerfeld_coefficient_mJ_per_K2_per_mol_of_atoms": 0.92, "density_g_per_cm3": 5.43, "volume_Å3_per_atom": 20.78, "magnetic_order": "none", "dimensions_of_bonding": 3, "is_polar": false, "nearest_neighbours_Å": {"Al–Ge": 2.49, "Y–Ge": 2.94}, "neighbours": {"Y1": "8 Ge at 3.01 to 3.59 Å and 4 Al (2 at 3.41 and 2 at 3.52 Å)", "Y2": "7 Ge at 2.94 to 3.21 Å, 3 Al (1 at 3.10, 1 at 3.21 and 1 at 3.33 Å) and 1 Y at 3.45 Å [1 more Ge at 3.80 Å]", "Al": "4 Ge at 2.49 to 2.71 Å, 6 Y at 3.10 to 3.54 Å and 2 Al at 3.40 and 3.41 Å", "Ge1": "3 Al (1 at 2.49, 1 at 2.51 and 1 at 2.71 Å), 5 Y at 2.98 to 3.30 Å and 1 Ge at 3.05 Å [1 more Y at 3.80 Å]", "Ge2": "1 Al at 2.53 Å, 2 Ge at 2.60 and 2.74 Å and 6 Y (5 at 2.94 to 3.02 and 1 at 3.59 Å)"}, "lowest_mixture_of_other_formulas": [{"formula": "YAlGe", "space_group": "Cmcm", "share_of_atoms": 0.444, "formation_energy_eV_per_atom": -0.724, "structure_is_from": "the Materials Project"}, {"formula": "Y2Ge3", "space_group": "Fmmm", "share_of_atoms": 0.37, "formation_energy_eV_per_atom": -0.826, "structure_is_from": "our own calculations"}, {"formula": "YAl2Ge2", "space_group": "P-3m1", "share_of_atoms": 0.185, "formation_energy_eV_per_atom": -0.485, "structure_is_from": "the Materials Project"}], "energy_above_that_mixture_meV_per_atom": 84, "lower_form_from_a_second_start": {"space_group": "C2/m", "cell": {"a": 12.996, "b": 4.054, "c": 8.976, "beta": 123.28}, "sites": [["Y", "2a", 0, 0, 0], ["Y", "4i", 0.3681, 0, 0.2699], ["Al", "4i", 0.3185, 0, 0.6418], ["Ge", "4i", 0.0789, 0, 0.4034], ["Ge", "4i", 0.3193, 0, 0.9161]]}}, "structure": {"cell": {"a": 4.086, "b": 6.029, "c": 8.502, "alpha": 99.56, "beta": 102.69, "gamma": 108.73}, "sites": [["Y", "1a", 0, 0, 0], ["Y", "2i", 0.0766, 0.4563, 0.6982], ["Al", "2i", 0.3382, 0.0264, 0.6678], ["Ge", "2i", 0.3215, 0.2318, 0.4079], ["Ge", "2i", 0.3587, 0.6449, 0.0626]], "relaxed_in": "r²SCAN", "before_relaxation": {"source": "a calculated one from the Alexandria database", "space_group": "P-1", "cell": {"a": 4.205, "b": 5.951, "c": 8.506, "alpha": 99.26, "beta": 102.94, "gamma": 109.58}, "sites": [["Y", "1a", 0, 0, 0], ["Y", "2i", 0.0749, 0.4525, 0.6971], ["Al", "2i", 0.3386, 0.0232, 0.6681], ["Ge", "2i", 0.3203, 0.2314, 0.4078], ["Ge", "2i", 0.3529, 0.64, 0.0602]]}}, "notes_on_the_results": {"notes": ["Started from a learned potential's guess instead, DFT relaxes the crystal into another form, with space group C2/m and 21.96 Å³ per atom, which is 8 meV per atom lower.", "Neighbours in that form: Y1 has 6 Ge (4 at 2.87 and 2 at 3.18 Å) and 4 Al at 3.42 Å. Y2 has 7 Ge at 2.88 to 3.31 Å, 2 Al at 3.57 Å and 1 Y at 3.64 Å. Al has 4 Ge (1 at 2.46, 2 at 2.58 and 1 at 2.64 Å), 2 Al at 2.96 Å and 2 Y at 3.42 Å. Ge1 has 3 Al (2 at 2.58 and 1 at 2.64 Å) and 5 Y (2 at 3.07, 1 at 3.18 and 2 at 3.31 Å). Ge2 has 1 Al at 2.46 Å and 5 Y (2 at 2.87, 1 at 2.88 and 2 at 2.89 Å). The shortest Ge–Ge distance is 3.33 Å.", "The other values and the later notes are of the crystal, and not of that form.", "The crystal lies 97 meV per atom above another structure of this formula, one from Alexandria in space group C2/m. That structure has a formation energy of −0.730 eV per atom and 21.6 Å³ per atom, and is listed with 9 atoms in its primitive cell. On its own mesh of k-points, that structure's gap is zero in r²SCAN.", "No lower state came from starting with parallel or opposed spins."]}, "run_times": {"relaxation_and_ground_state": ["The learned potential PET-MAD, first guess at the structure, which DFT may not use (9 atoms): 12 s on 4 vCPUs (AMD EPYC).", "r²SCAN single point, 2 runs (9 atoms, 60 k-points, spin-polarised): 22 to 29 s each on 4 vCPUs (Intel Xeon).", "r²SCAN single point, 14 runs (light settings): from 4 s (9 atoms, 192 k-points) to 40 s (9 atoms, 192 k-points, spin-polarised) on 16 vCPUs, summing to 3.4 min.", "r²SCAN relaxation, 5 runs (9 atoms): from 8 s (100 k-points, 5 steps) to 49 s (216 k-points, 9 steps) on 16 vCPUs, summing to 2.4 min.", "r²SCAN single point with band energies (9 atoms, 256 k-points, bands at 665 k-points): 38 s on 16 vCPUs (Intel Xeon).", "Together these used 1.8 vCPU-hours."]}}